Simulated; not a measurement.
{"formula": "CaYBiSe4", "space_group": "P2/m", "property": "Seebeck coefficient against doping and temperature", "of": {"carriers": "holes"}, "method": {"name": "Boltzmann equation at a constant relaxation time, on r²SCAN's bands with spin–orbit coupling and without rVV10", "program": "The DFT code and BoltzTraP2 26.3.1", "known_error": "In our only tests with gaps over 1 eV in r²SCAN, on three oxides and TiCoSb, whose gaps reach 2.2 eV, it fell short of all 14 measured coefficients, typically by a third."}, "notes": ["BoltzTraP2 interpolated the bands from 509 k-points that symmetry leaves distinct, and misses further points near the edges by about 1 meV.", "Each mass is that of one parabolic band with as many holes and the same conductivity or Seebeck coefficient.", "The values without an axis are for grains of all orientations side by side. In so low a symmetry the axes are the conductivity's principal ones, which are found anew at each doping and temperature.", "While one sign of carrier conducts, the coefficient depends on how the relaxation time changes with energy, and not on its length. The second set of values has scattering in proportion to the density of states, which in doped crystals missed measurements by more, nearly always falling short, and sometimes had the wrong sign.", "The highest power factor is sought among the dopings of 10¹⁷ to 10²¹ per cm³ that give the coefficient the carriers' own sign, and leave the Fermi level within 0.5 eV of the gap.", "Doping only moves the Fermi level in the static crystal's bands, which is crude at 10²¹ per cm³. Phonon drag and polarons are left out, and whether the crystal can be so doped or so heated isn't calculated."], "caution": "Some of these results are doubtful; see the notes after them.", "structure": {"cell": {"a": 7.087, "b": 4.145, "c": 7.121, "beta": 108.45}, "sites": [["Ca", "1a", 0, 0, 0], ["Y", "1g", 0.5, 0, 0.5], ["Bi", "1f", 0, 0.5, 0.5], ["Se", "2m", 0.2541, 0, 0.7457], ["Se", "2n", 0.262, 0.5, 0.2529]], "relaxed_in": "r²SCAN+rVV10", "starting_structure": "a calculated one, made by putting other elements into a structure from the Materials Project or the Crystallography Open Database and relaxing it with the learned potential PET-OMat"}, "values": {"net_doping_per_cm3": [1e+18, 1e+19, 1e+20, 1e+21], "seebeck_coefficient_microvolt_per_K": {"300 K": [463, 280, 173, 83], "600 K": [662, 466, 285, 126], "900 K": [720, 530, 336, 150]}, "seebeck_coefficient_with_scattering_by_density_of_states_microvolt_per_K": {"300 K": [357, 169, 17, 36], "600 K": [500, 304, 125, 54], "900 K": [579, 395, 207, 84]}, "seebeck_coefficient_by_axis_microvolt_per_K": {"best conducting": {"300 K": [444, 258, 138, 82], "600 K": [634, 438, 262, 124], "900 K": [713, 517, 325, 149]}, "second": {"300 K": [464, 282, 242, 85], "600 K": [710, 513, 320, 132], "900 K": [737, 551, 354, 157]}, "third": {"300 K": [532, 355, 177, 79], "600 K": [660, 464, 281, 119], "900 K": [708, 523, 328, 141]}}, "conductivity_over_relaxation_time_1e18_per_ohm_m_s": {"300 K": [0.056, 0.54, 4.4, 31], "600 K": [0.037, 0.37, 3.5, 28], "900 K": [0.03, 0.29, 2.9, 25]}, "conductivity_over_relaxation_time_by_axis_1e18_per_ohm_m_s": {"best conducting": {"300 K": [0.1, 0.98, 6.9, 36], "600 K": [0.053, 0.53, 4.7, 34], "900 K": [0.039, 0.38, 3.7, 30]}, "second": {"300 K": [0.039, 0.38, 3.3, 36], "600 K": [0.032, 0.32, 3.3, 31], "900 K": [0.03, 0.3, 3.0, 28]}, "third": {"300 K": [0.027, 0.28, 3.1, 21], "600 K": [0.026, 0.26, 2.4, 19], "900 K": [0.02, 0.2, 2.0, 16]}}, "undoped_seebeck_coefficient_microvolt_per_K": {"600 K": -228, "900 K": -207}, "undoped_seebeck_coefficient_with_scattering_by_density_of_states_microvolt_per_K": {"600 K": -244, "900 K": -438}, "undoped_seebeck_coefficient_by_axis_microvolt_per_K": {"best conducting": {"600 K": -571, "900 K": -392}, "second": {"600 K": -438, "900 K": -359}, "third": {"600 K": 1111, "900 K": 850}}, "undoped_conductivity_over_relaxation_time_1e18_per_ohm_m_s": {"600 K": 3.1e-05, "900 K": 0.0041}, "undoped_conductivity_over_relaxation_time_by_axis_1e18_per_ohm_m_s": {"best conducting": {"600 K": 4.1e-05, "900 K": 0.0057}, "second": {"600 K": 3.7e-05, "900 K": 0.0048}, "third": {"600 K": 1.6e-05, "900 K": 0.0017}}, "undoped_carriers_of_each_sign_per_cm3": {"600 K": 350000000000000.0, "900 K": 4.9e+16}, "fermi_level_below_the_valence_band_top_eV": {"300 K": [-0.06, 0.0, 0.08, 0.2], "600 K": [-0.23, -0.11, 0.02, 0.18], "900 K": [-0.43, -0.25, -0.06, 0.15]}, "conductivity_mass_in_electron_masses": {"300 K": [0.5, 0.52, 0.63, 0.9], "600 K": [0.76, 0.76, 0.81, 1.0], "900 K": [0.96, 0.96, 0.98, 1.1]}, "seebeck_mass_in_electron_masses": {"300 K": [0.79, 0.87, 1.6, 2.9], "600 K": [1.8, 1.9, 2.1, 2.4], "900 K": [2.1, 2.1, 2.1, 2.0]}, "highest_power_factor_over_relaxation_time_1e10_W_per_m_K2_s": {"300 K": 24, "600 K": 47, "900 K": 58}, "doping_at_that_power_factor_per_cm3": {"300 K": 6e+20, "600 K": 6e+20, "900 K": 7e+20}, "seebeck_coefficient_at_that_power_factor_microvolt_per_K": {"300 K": 112, "600 K": 158, "900 K": 178}, "gap_of_these_bands_eV": 1.27}, "ground_state": {"method": "r²SCAN+rVV10", "program": "dft", "energy_above_hull_meV_per_atom": 26, "magnetic_order": "none"}, "notes_on_the_results": {"notes": ["The bands have a gap of 1.27 eV, against a gap of 1.31 eV without spin–orbit coupling.", "Within 0.3 eV of their top, the valence bands have maxima at the zone-boundary point k = (0, 0.5, 0) (one valley) and at a point near k = (0.28, 0.17, 0.22) (4 valleys, 0.11 eV lower). Here k is in the reciprocal axes of the conventional cell. Valleys with a barrier of under 15 meV between them count as one.", "The undoped values hang on the gap, and the coefficient above all on the assumption that electrons and holes have the same relaxation time. At 600 and 900 K they hold only for a perfect crystal, since a real one's defects can outnumber so few carriers. At 600 K the coefficient can be tens of μV/K off, since the sums count no state over 18 kT from the Fermi level. At 300 K the gap is too wide for the sums to give them.", "The remaining notes are on the crystal's structure and ground state.", "Spin–orbit coupling narrows the gap in r²SCAN+rVV10 little, if at all. In our tests on such compounds of Pb, Bi or Po, that gap was typically 20 to 30% narrower than HSE06's, which may itself be too wide."]}, "run_times": {"this_property": ["r²SCAN single point, 2 runs (7 atoms): 10 s (54 k-points) and 16 s (210 k-points) on 4 vCPUs (AMD EPYC).", "r²SCAN single point with band energies, 2 runs (7 atoms, 54 k-points): 11 s (bands at 34 k-points) and 23 s (bands at 115 k-points) on 4 vCPUs (AMD EPYC).", "r²SCAN+SOC single point with band energies, 3 runs (7 atoms, 54 k-points): from 17 s (bands at 64 k-points) to 83 s (bands at 266 k-points) on 16 vCPUs, summing to 2.5 min.", "BoltzTraP2, band interpolation and Boltzmann transport (7 atoms, 7 bands, 509 irreducible k-points): 5 s on 4 vCPUs (Intel Xeon).", "BoltzTraP2, band interpolation and search for valleys (7 atoms, 7 bands, 509 irreducible k-points): 3 s on 4 vCPUs (Intel Xeon).", "Together these used 44 vCPU-minutes."]}}